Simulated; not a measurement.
{"formula": "La2Ni3RuAs4", "space_group": "P-4m2", "property": "Mössbauer parameters", "of": {"nucleus": "99Ru"}, "method": {"name": "r²SCAN", "program": "dft", "known_error": "In our tests its isomer shifts missed 11 measured ones by 0.06 mm/s on average, of a range of 1.9."}, "notes": ["The parameters are for atoms at rest. Velocities are for the γ ray of 89.4 keV. The coupling is eQVzz, for the excited level's tabulated quadrupole moment Q of +231 mb (Stone, IAEA, INDC(NDS)-0833, 2021).", "The hyperfine field rests on the calculated magnetic order, leaves out its orbital and dipolar parts, which can be as large, and isn't given as a value. In our tests on two oxides, with parallel spins, it was 0.9 and 2.9 times the measured one.", "The isomer shift is against Ru metal, from the density at the nucleus by a straight line that is fitted to the measured shifts of 11 sites. Four of those are complex ions, which we calculated in salts of our own choice. We haven't compared this nucleus's calculated couplings with measured ones.", "The gradients are those of the magnetic state, whose order, uneven filling of the orbitals or slight distortion can give a site a gradient or an asymmetry that the structure's symmetry forbids.", "The gradient at Ru depends on how its open d shell is filled, which spin–orbit coupling, left out here, can change. In our tests on four salts of Fe with nearly degenerate d orbitals, the splittings were mostly 1.6 to 3 times too large."], "caution": "The crystal's structure or ground state is in some doubt; see the notes after the results.", "values": {"sites": {"Ru": {"isomer_shift_mm_per_s": -0.55, "quadrupole_coupling_mm_per_s": -0.6, "Vzz_1e21_V_per_m2": -7.77, "asymmetry": 0, "Vzz_axis": "along c", "contact_hyperfine_field_T": null}}}, "structure": {"cell": {"a": 4.237, "c": 9.676}, "sites": [["La", "2g", 0, 0.5, 0.2547], ["Ni", "1a", 0, 0, 0], ["Ni", "2g", 0, 0.5, 0.6135], ["Ru", "1b", 0.5, 0.5, 0], ["As", "1c", 0.5, 0.5, 0.5], ["As", "1d", 0, 0, 0.5], ["As", "2g", 0, 0.5, 0.8642]], "relaxed_in": "r²SCAN", "starting_structure": "a calculated one from the Alexandria database"}, "ground_state": {"method": "r²SCAN", "program": "dft", "energy_above_hull_meV_per_atom": 47, "magnetic_order": "ferromagnetic", "kind_of_order_is_decided_in_this_method": false}, "notes_on_the_results": {"notes": ["At Ru the calculation gives a contact hyperfine field of −2.7 T, counted as positive along the crystal's net spin moment.", "By Löwdin's projections, Ru's d orbitals hold 7.49 electrons, and dxy + dx²−y² − (dxz + dyz)/2 − dz² is −0.17, with z along the axis of Vzz. These counts move charge from anions to cations, so they compare only between sites with like neighbours, and to about 0.03 electron. A positive imbalance makes Vzz more positive, but uneven p orbitals, which aren't counted, often outweigh it.", "The remaining notes are on the crystal's structure and ground state.", "The magnetic order is undecided, since the lowest states are too close to rank with confidence. DFT often gives a metal weak moments that the real one lacks, so this one's may not be real."]}, "run_times": {"this_property": ["r²SCAN single point with electric field gradients, 2 runs (10 atoms, spin-polarised): 75 s (1,152 k-points) and 2.5 min (2,352 k-points) on 16 vCPUs (AMD EPYC).", "r²SCAN single point (10 atoms, 576 k-points, spin-polarised): 50 s on 16 vCPUs (AMD EPYC).", "Together these used 74 vCPU-minutes."]}}